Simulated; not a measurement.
{"formula": "InAlP2", "space_group": "P-4m2", "property": "a dopant's or impurity's charge states, levels and formation energy", "of": {"defect": "Ta on In's site"}, "series": ["Guests on In's site in InAlP2 (P-4m2)", "Ta on In's site in different crystals"], "results": {"r²SCAN": {"method": {"name": "r²SCAN supercell at one k-point, searched from several starting structures in PBEsol, corrected for its size, and set against HSE06's band edges, with the energies of the states that are stable or nearly so from a larger supercell of 96 atoms", "program": "VASP 6.6.1 for the supercells and the alignment of the band edges, and our DFT code for the host's permittivities, gap in HSE06 and competing phases, with our own scripts for the search, the relaxations and the size correction", "known_error": "As it's run here, against 33 measured levels of 4d and 5d metals on a site (21 in Si or Ge), this method was 0.18 eV off on average, or 14% of the gap (35% at worst), and mostly too high, where guessing mid-gap is 26% off. Any that it didn't find in the gap (5) count as at its edge. That passed our mark. The tests of the method as it's run here weren't blind: the calculation, and our rules for which values count, were refined after results on those cases had been seen, though nothing was fitted to them. Formation energies were checked only for 8 interstitial 3d metals in Si, and were 0.43 eV (16%) from measured ones on average, and mostly too low.", "formation_energies": "They are VASP's, all lowered by 0.01 eV, which is our DFT code's difference from it on single points at a charge of +1, each with its own elements. That is because VASP's PAW files here are lighter."}, "values": {"host_band_gap_in_HSE06_eV": 2.27, "stable_charges": [2, 1, 0], "transition_levels": [{"charges": "+2/+1", "above_valence_band_eV": 0.54, "below_conduction_band_eV": 1.72}, {"charges": "+1/0", "above_valence_band_eV": 1.2, "below_conduction_band_eV": 1.07}], "formation_energy_with_fermi_level_at_valence_band_top_eV": {"+2": 1.22, "+1": 1.76, "0": 2.96, "-1": 5.26, "-2": 8.02}, "formation_energy_with_fermi_level_in_mid_gap_eV": 2.89, "growth_for_these_energies": {"favours_the_defect": "most", "chemical_potentials_from_elements_at_0_K_eV": {"Ta": -1.85, "In": -0.55}, "in_equilibrium_with": ["the phases into which the crystal would decompose, in its place", "solid InP from the Materials Project", "solid TaP from the Materials Project"]}, "unpaired_electrons": {"+2": 0, "+1": 1, "0": 2}, "capture_of_a_carrier": {"charge_before": 0, "captures": "hole", "zero_phonon_line_eV": 1.2, "relaxation_energy_eV": 0.13, "mean_phonon_energy_meV": null, "huang_rhys_factor": null, "classical_barrier_to_nonradiative_capture_eV": null, "emission_peak_if_radiative_eV": 1.07, "emission_width_at_300_K_eV": 0.19}}, "bader_charges": {"method": "Bader's partition of r²SCAN's density in our DFT code, on VASP's structures and spins, in units of e. They are usually much smaller than formal charges.", "by_the_cell's_charge": {"+2": {"guest": 1.75, "atom_that_it_replaces": 0.97, "nearest_neighbours": [{"element": "P", "count": 4, "mean_charge": -1.52, "in_the_perfect_crystal": -1.59}]}, "+1": {"guest": 1.6, "atom_that_it_replaces": 0.97, "nearest_neighbours": [{"element": "P", "count": 4, "mean_charge": -1.61, "in_the_perfect_crystal": -1.59}]}, "0": {"guest": 1.42, "atom_that_it_replaces": 0.97, "nearest_neighbours": [{"element": "P", "count": 4, "mean_charge": -1.66, "in_the_perfect_crystal": -1.59}]}}}, "second_code": {"method": "Our DFT code repeated the stable states in r²SCAN as single points on VASP's structures and spins, with its own PAW files and its own energies of the elements. It then searched each for a lower electronic state, with the spin free and the atoms held. The structures, the band edges, any change in a larger supercell and any hydrogen-like estimate are taken from the first calculation, so those aren't checked.", "levels_above_valence_band": {"(+2/+1)": {"VASP_eV": 0.54, "dft_eV": 0.54, "difference_as_percent_of_the_gap": 0.0}, "(+1/0)": {"VASP_eV": 1.2, "dft_eV": 1.2, "difference_as_percent_of_the_gap": -0.2}}, "formation_energy_from_the_elements_in_mid_gap": {"VASP_eV": 1.6, "dft_eV": 1.6, "difference_as_percent": -0.3}, "search_by_charge": {"+2": "It found no state more than 0.05 eV lower.", "+1": "It found no state more than 0.05 eV lower.", "0": "It found no state more than 0.05 eV lower."}}, "g0w0": {"method": "Our DFT code ran G₀W₀ from r²SCAN, without spin–orbit coupling, on the host's own cell, with a k-mesh of 4×4×3, and on the defect's closed shells, with the supercell's 48 sites and one k-point. A closed shell's quasiparticle gives the level with the atoms held, and our own code corrects that for the cell's size, taking its charge as a point. VASP's energy of the relaxation that follows is added where an electron leaves, and subtracted where one arrives. A level that takes several electrons at once is the mean of its steps. These levels weren't converged in the cell's size or checked against measurements, and a d or f level can depend strongly on the functional from which G₀W₀ starts.", "host's_gap_eV": 2.49, "levels": {"(+2/+1)": {"r²SCAN's_level_as_percent_of_HSE06's_gap": 24, "G₀W₀'s_level_above_its_valence_band_eV": 0.68, "as_percent_of_its_gap": 27, "steps": [{"from_charge": 2, "to_charge": 1, "G₀W₀'s_level_with_the_atoms_held_eV": 0.81, "r²SCAN's_relaxation_energy_eV": 0.15, "change_in_a_larger_supercell_eV": 0.02}]}}}}, "HSE06": {"method": {"name": "HSE06 supercell at one k-point, with the atoms relaxed from where r²SCAN left them after a search in PBEsol, and corrected for its size, with r²SCAN's changes of energy in a larger supercell of 96 atoms", "program": "Our DFT code, after the semilocal runs in VASP 6.6.1, with our own scripts for the search, the relaxations and the size correction", "known_error": "As it's run here, against 33 measured levels of 4d and 5d metals on a site (21 in Si or Ge), this method was 0.12 eV off on average, or 10% of the gap (32% at worst), and mostly too high, where guessing mid-gap is 26% off. Any that it didn't find in the gap (6) count as at its edge. That passed our mark. The tests of the method as it's run here weren't blind: the calculation, and our rules for which values count, were refined after results on those cases had been seen, though nothing was fitted to them."}, "values": {"host_band_gap_eV": 2.27, "stable_charges": [2, 1, 0, -1], "transition_levels": [{"charges": "+2/+1", "above_valence_band_eV": 0.43, "below_conduction_band_eV": 1.84}, {"charges": "+1/0", "above_valence_band_eV": 1.17, "below_conduction_band_eV": 1.09}, {"charges": "0/-1", "above_valence_band_eV": 2.27, "below_conduction_band_eV": 0.0}], "capture_of_a_carrier": {"charge_before": 0, "captures": "hole", "zero_phonon_line_eV": 1.17, "relaxation_energy_eV": 0.14, "mean_phonon_energy_meV": 37, "huang_rhys_factor": 3.8, "classical_barrier_to_nonradiative_capture_eV": 1.86, "emission_peak_if_radiative_eV": 1.03, "emission_width_at_300_K_eV": 0.22}}}, "DD-RSH-CAM": {"method": {"name": "DD-RSH-CAM supercell at one k-point, with the atoms relaxed from where r²SCAN left them after a search in PBEsol, and corrected for its size, with r²SCAN's changes of energy in a larger supercell of 96 atoms", "program": "Our DFT code, after the semilocal runs in VASP 6.6.1, with our own scripts for the search, the relaxations and the size correction", "known_error": "As it's run here, against 31 measured levels of 4d and 5d metals on a site (21 in Si or Ge), this method was 0.17 eV off on average, or 13% of the gap (32% at worst), and mostly too high, where guessing mid-gap is 25% off. Any that it didn't find in the gap (6) count as at its edge. That passed our mark. It gave no value for 2 more. The tests of the method as it's run here weren't blind: the calculation, and our rules for which values count, were refined after results on those cases had been seen, though nothing was fitted to them."}, "values": {"host_band_gap_eV": 2.38, "stable_charges": [2, 1, 0, -1], "transition_levels": [{"charges": "+2/+1", "above_valence_band_eV": 0.48, "below_conduction_band_eV": 1.9}, {"charges": "+1/0", "above_valence_band_eV": 1.21, "below_conduction_band_eV": 1.16}, {"charges": "0/-1", "above_valence_band_eV": 2.32, "below_conduction_band_eV": 0.06}], "capture_of_a_carrier": {"charge_before": 0, "captures": "hole", "zero_phonon_line_eV": 1.21, "relaxation_energy_eV": 0.15, "mean_phonon_energy_meV": 37, "huang_rhys_factor": 3.9, "classical_barrier_to_nonradiative_capture_eV": 1.97, "emission_peak_if_radiative_eV": 1.07, "emission_width_at_300_K_eV": 0.22}}}}, "agreement": "The functionals r²SCAN, HSE06 and DD-RSH-CAM agree that this defect can turn positive (a donor level), but not on whether it can also turn negative (an acceptor level): in r²SCAN it is stable at a charge of +2, +1 and 0; in HSE06 and DD-RSH-CAM at +2, +1, 0 and −1. A level counts here however deep it is, and needn't dope the crystal. Of the levels that can be compared, (+2/+1) differs most: r²SCAN, HSE06 and DD-RSH-CAM put it 24%, 19% and 20% of the way up their gaps, and differ by 5% of the gap. These results aren't independent: the hybrids start from r²SCAN's structures and spins, or from each other's, and try no other charge, and r²SCAN takes HSE06's band edges.", "formation_energy_from_the_elements_in_mid_gap": {"about": "The guest comes from its element at 0 K, and any atom that it replaces returns to its own, so no compound limits their chemical potentials. The Fermi level is in the middle of HSE06's gap, and each method has its own lowest charge there. The elements have r²SCAN's structures and magnetic orders in each method, but for weak moments and moves worth under 0.05 eV, and any change that r²SCAN found in a larger supercell is added in each. Unless it's noted otherwise, the r²SCAN and rev-vdW-DF2 values are VASP's, shifted by our DFT code's difference from it on single points in r²SCAN. The HSE06 value comes from the same code and supercells as its levels, with no dispersion forces. The rev-vdW-DF2 value comes from single points in VASP on r²SCAN's structures and spins, at each charge within 0.5 eV of the lowest in r²SCAN. HSE06's and rev-vdW-DF2's formation energies haven't been checked against measurements. HSE06's value rests on elemental Ta, and a hybrid is poorly suited to a metal with partly filled d bands.", "r²SCAN": {"program": "VASP, shifted towards our DFT code", "charge": 1, "energy_eV": 1.6}, "HSE06": {"program": "our DFT code", "charge": 1, "energy_eV": 1.6, "by_charge_with_fermi_level_at_valence_band_top_eV": {"+2": 0.04, "+1": 0.47, "0": 1.64, "−1": 3.91}}, "rev-vdW-DF2": {"program": "VASP, shifted towards our DFT code", "charge": 1, "energy_eV": 1.67}, "agreement": {"on_the_sign": "they agree", "spread_eV": 0.07, "spread_as_percent_of_the_mean_size": 4}}, "explaining_quantities": {"about": "These are for the first supercell, and the charges that came out stable, except those whose energy is only an estimate. Each functional relaxes from the last one's structure, and stops once it's predicted to gain under 8 meV more (16 in r²SCAN, after its first step), so distances may be a few hundredths of an Å off its own minimum, or still the last one's. One k-point can split bonds that should be equal, by as much as 6% for a soft centre in a narrow gap, and so a splitting of that size doesn't show a real distortion. A guest's move off its site may be false too. Orbitals are Kohn–Sham ones at the supercell's one k-point, which misses the band edges, and count from that functional's own valence-band top with no correction for the cell's charge, so they aren't transition levels. The nearest atoms needn't all be bonded.", "host_band_edges_on_r²SCAN's_structure_with_the_mean_potentials_aligned": {"r²SCAN": {"valence_band_top_eV": 0.0, "conduction_band_bottom_eV": 1.92}, "HSE06": {"valence_band_top_eV": -0.27, "conduction_band_bottom_eV": 2.0}}, "host_static_permittivity_in_r²SCAN_principal_values": [10.9, 10.9, 11.0], "r²SCAN": {"moments_and_shares": "within VASP's atomic spheres", "nearest_atoms_of_the_replaced_atom_Å": {"P": [2.54, 2.54, 2.54, 2.54]}, "by_charge": {"+2": {"nearest_atoms_Å": {"P": [2.42, 2.42, 2.43, 2.43]}, "guest_off_its_site_Å": 0.02, "largest_move_of_a_host_atom_Å": 0.14, "the_cell's_moment_μB": 0, "highest_filled_orbital": {"eV": -0.45, "percent_on_the_guest": 1}, "lowest_empty_orbital": {"eV": 0.81, "percent_on_the_guest": 79}}, "+1": {"nearest_atoms_Å": {"P": [2.45, 2.45, 2.45, 2.45]}, "guest_off_its_site_Å": 0.01, "largest_move_of_a_host_atom_Å": 0.11, "the_cell's_moment_μB": 1, "moment_on_the_guest_μB": 0.64, "highest_filled_orbital": {"eV": 0.54, "percent_on_the_guest": 78}, "lowest_empty_orbital": {"eV": 1.06, "percent_on_the_guest": 68}}, "0": {"nearest_atoms_Å": {"P": [2.46, 2.47, 2.47, 2.47]}, "guest_off_its_site_Å": 0.01, "largest_move_of_a_host_atom_Å": 0.08, "the_cell's_moment_μB": 2, "moment_on_the_guest_μB": 1.13, "highest_filled_orbital": {"eV": 0.96, "percent_on_the_guest": 69}, "lowest_empty_orbital": {"eV": 1.84, "percent_on_the_guest": 48}}}}, "HSE06": {"moments_and_shares": "Hirshfeld's and Voronoi's, in our DFT code", "nearest_atoms_of_the_replaced_atom_Å": {"P": [2.54, 2.54, 2.54, 2.54]}, "by_charge": {"+2": {"nearest_atoms_Å": {"P": [2.39, 2.39, 2.4, 2.4]}, "guest_off_its_site_Å": 0.03, "largest_move_of_a_host_atom_Å": 0.17, "the_cell's_moment_μB": 0, "highest_filled_orbital": {"eV": -0.48, "percent_on_the_guest": 0}, "lowest_empty_orbital": {"eV": 1.29, "percent_on_the_guest": 51}}, "+1": {"nearest_atoms_Å": {"P": [2.43, 2.43, 2.43, 2.43]}, "guest_off_its_site_Å": 0.01, "largest_move_of_a_host_atom_Å": 0.13, "the_cell's_moment_μB": 1, "moment_on_the_guest_μB": 0.74, "highest_filled_orbital": {"eV": 0.4, "percent_on_the_guest": 52}, "lowest_empty_orbital": {"eV": 1.55, "percent_on_the_guest": 44}}, "0": {"nearest_atoms_Å": {"P": [2.45, 2.45, 2.45, 2.45]}, "guest_off_its_site_Å": 0.01, "largest_move_of_a_host_atom_Å": 0.1, "the_cell's_moment_μB": 2, "moment_on_the_guest_μB": 1.34, "highest_filled_orbital": {"eV": 0.93, "percent_on_the_guest": 47}, "lowest_empty_orbital": {"eV": 2.21, "percent_on_the_guest": 22}}, "-1": {"nearest_atoms_Å": {"P": [2.45, 2.45, 2.46, 2.47]}, "guest_off_its_site_Å": 0.02, "largest_move_of_a_host_atom_Å": 0.12, "the_cell's_moment_μB": 3, "moment_on_the_guest_μB": 1.65, "highest_filled_orbital": {"eV": 1.8, "percent_on_the_guest": 28}, "lowest_empty_orbital": {"eV": 2.48, "percent_on_the_guest": 8}}}}, "DD-RSH-CAM": {"moments_and_shares": "Hirshfeld's and Voronoi's, in our DFT code", "nearest_atoms_of_the_replaced_atom_Å": {"P": [2.54, 2.54, 2.54, 2.54]}, "by_charge": {"+2": {"nearest_atoms_Å": {"P": [2.4, 2.4, 2.41, 2.41]}, "guest_off_its_site_Å": 0.02, "largest_move_of_a_host_atom_Å": 0.16, "the_cell's_moment_μB": 0, "highest_filled_orbital": {"eV": -0.47, "percent_on_the_guest": 0}, "lowest_empty_orbital": {"eV": 1.45, "percent_on_the_guest": 51}}, "+1": {"nearest_atoms_Å": {"P": [2.42, 2.42, 2.43, 2.43]}, "guest_off_its_site_Å": 0.01, "largest_move_of_a_host_atom_Å": 0.14, "the_cell's_moment_μB": 1, "moment_on_the_guest_μB": 0.75, "highest_filled_orbital": {"eV": 0.32, "percent_on_the_guest": 51}, "lowest_empty_orbital": {"eV": 1.7, "percent_on_the_guest": 43}}, "0": {"nearest_atoms_Å": {"P": [2.45, 2.45, 2.45, 2.45]}, "guest_off_its_site_Å": 0.01, "largest_move_of_a_host_atom_Å": 0.1, "the_cell's_moment_μB": 2, "moment_on_the_guest_μB": 1.35, "highest_filled_orbital": {"eV": 0.86, "percent_on_the_guest": 46}, "lowest_empty_orbital": {"eV": 2.35, "percent_on_the_guest": 20}}, "-1": {"nearest_atoms_Å": {"P": [2.45, 2.45, 2.46, 2.46]}, "guest_off_its_site_Å": 0.02, "largest_move_of_a_host_atom_Å": 0.12, "the_cell's_moment_μB": 3, "moment_on_the_guest_μB": 1.65, "highest_filled_orbital": {"eV": 1.77, "percent_on_the_guest": 26}, "lowest_empty_orbital": {"eV": 2.6, "percent_on_the_guest": 8}}}}}, "structure": {"host": {"relaxed_in": "r²SCAN", "relaxed_by": "our DFT code", "cell": {"a": 4.016, "c": 5.694}, "sites": [["In", "1a", 0, 0, 0], ["Al", "1c", 0.5, 0.5, 0.5], ["P", "2g", 0, 0.5, 0.2724]], "starting_structure": "a calculated one, made by putting other elements into a structure from the Materials Project or the Crystallography Open Database and relaxing it with the learned potential PET-OMat"}, "defect_in_r²SCAN": {"supercell_vectors_Å": [[-4.016, -8.033, -5.694], [4.016, -8.033, 5.694], [-8.033, 4.016, 5.694]], "the_16_nearest_atoms_from_the_guest_by_charge_Å": {"+2": [["P", 1.9, 0.01, -1.49], ["P", -1.9, 0.0, -1.5], ["P", 0.01, -1.94, 1.45], ["P", -0.01, 1.94, 1.46], ["Al", 2.05, 1.97, 2.84], ["Al", -2.04, -1.99, 2.84], ["Al", 2.06, -1.98, 2.84], ["Al", 1.98, -2.04, -2.87], ["In", -4.04, 0.01, 0.05], ["Al", -2.07, 1.99, 2.86], ["In", 4.05, 0.0, 0.04], ["Al", -1.97, 2.07, -2.88], ["Al", -1.98, -2.06, -2.88], ["Al", 2.0, 2.07, -2.87], ["In", 0.0, -4.07, -0.08], ["In", 0.03, 4.07, -0.07]], "+1": [["P", -1.91, -0.01, -1.54], ["P", 1.91, 0.02, -1.54], ["P", 0.0, -1.94, 1.5], ["P", 0.0, 1.94, 1.51], ["In", -4.0, 0.01, 0.02], ["In", 4.0, 0.0, 0.02], ["In", 0.03, 4.02, -0.05], ["Al", 2.03, 1.99, 2.85], ["In", 0.0, -4.02, -0.05], ["Al", 2.04, -2.0, 2.84], ["Al", -2.03, -2.0, 2.85], ["Al", -2.04, 2.0, 2.85], ["Al", 1.99, -2.02, -2.87], ["Al", -1.98, 2.04, -2.87], ["Al", -1.99, -2.05, -2.88], ["Al", 2.01, 2.04, -2.87]], "0": [["P", 0.0, -1.95, 1.5], ["P", -0.01, 1.95, 1.51], ["P", -1.94, 0.0, -1.53], ["P", 1.94, 0.01, -1.53], ["In", -4.0, 0.0, 0.0], ["In", 4.01, 0.0, -0.01], ["In", 0.0, -4.01, -0.02], ["In", 0.01, 4.01, -0.01], ["Al", 2.01, 2.0, 2.84], ["Al", -2.01, -2.0, 2.84], ["Al", 2.02, -2.0, 2.84], ["Al", -2.02, 2.0, 2.84], ["Al", 2.0, -2.01, -2.86], ["Al", -1.99, 2.02, -2.86], ["Al", -2.0, -2.02, -2.86], ["Al", 2.01, 2.02, -2.85]]}}}, "notes": {"on all the methods": ["Charges from +2 to −4 were calculated, in a supercell of 48 atoms whose images lie 10.6 Å apart. There, at one mean-value k-point, away from Γ, VASP relaxed 68 defect structures with PBEsol, and then, with r²SCAN, the best at each charge that the defect held. A relaxation stops, often at its first step in the second functional, once it is predicted to gain under 4 meV more in the first or 8 meV in the second (16 after its first step), and that gain is counted. One that runs out of steps may have up to 50 meV left. The size correction (after Kumagai and Oba) uses a static permittivity of 10.9 to 11.0 by axis. Of the structures in PBEsol, 36 began from random distortions, at charges of +2, +1, 0, −1 and −2. Where PBEsol left other forms near the best there, the lowest few were relaxed in r²SCAN too. Last, one in PBEsol began from the best structure of a nearby charge. That stage found no clearly lower state that is counted.", "Only the nearest neighbours are listed, so longer bonds may be left out.", "Every value leaves out spin–orbit coupling, which in r²SCAN narrows the host's gap by 0.05 eV (3%). It is strong in the 5d shell of Ta, so any level or spin that involves that shell is less sure.", "The host was relaxed with its symmetry kept. On a coarser k-mesh that both codes took, VASP's gap with the supercell's PAW files differs from our DFT code's in HSE06 by +0.003 eV (+0.1%), and in DD-RSH-CAM by +0.011 eV (+0.5%).", "DD-RSH-CAM's share of exact exchange comes from the electronic permittivity in r²SCAN, and wasn't made self-consistent. Fitted to the screening in the random-phase approximation on r²SCAN's bands, its inverse range is 1.22 Å⁻¹.", "The search can still miss a lower structure. In 91 settled defects of a random sample, twelve further random starting structures at each charge that they held lowered the least energy at some Fermi level by over 0.1 eV in 11, in r²SCAN's first supercell. The median of those falls was 0.4 eV (17% of the gap), and the largest 1.9 eV. Counting unstable charges too, 27 of 424 states fell by over 0.1 eV. This record's values include no such further random structures.", "To scale any error here, 0.1 eV is 4.4% of this crystal's gap in HSE06. The tests and other runs of ours that the methods' notes cite mostly used earlier builds of the programs."], "on r²SCAN": ["Aligned by the mean electrostatic potential, HSE06's valence-band top lies 0.27 eV below r²SCAN's, and its conduction-band bottom 0.08 eV above r²SCAN's, whose gap is 1.92 eV with the supercell's settings. Unless it is said below, a deep level stays put while those edges move, so its depth changes by that edge's shift.", "With r²SCAN, VASP also relaxed the states that are stable or nearly so in a larger supercell, of 96 atoms whose images lie 13.9 Å apart, and corrected them likewise. That changed their energies by +0.02 eV at +2, +0.04 eV at +1, +0.12 eV at 0 and +0.23 eV at −1. The results include those changes, while the structures and the relaxation that follows a capture are the first cell's. Any other charge takes the change of the nearest one that was repeated. Counting from the valence-band top, the first cell alone gave (+2/+1) at 0.52 eV; (+1/0) at 1.12 eV; (0/−1) at 2.19 eV.", "No negative state was found to be stable in the gap (though the crossing (0/−1) lies only 0.03 eV inside the conduction band).", "At a charge of +2, it has 4 P at 2.42 Å, where In had 4 P at 2.54 Å. At a charge of +1, with one unpaired electron and 82% of the atoms' spin on one Ta, it has 4 P at 2.45 Å, where In had 4 P at 2.54 Å. At a charge of 0, with two unpaired electrons and 77% of the atoms' spin on one Ta, it has 4 P at 2.47 Å, where In had 4 P at 2.54 Å.", "These energies put the crystal 14 meV per atom above its competing phases of other formulas, which is within the functional's error, so it is taken as level with them, which narrows the chemical potentials' range or fixes them.", "At a charge of 0 the defect can capture a hole from the valence-band top, which frees 1.20 eV. The atoms then move, by 1.1 amu^½ Å in mass-weighted distance, and give 0.13 eV to phonons, so the emission peaks at 1.07 eV. Of that relaxation, 0.06 eV is the correction for the cell's size, mostly for the ions' polarisation beyond it. The motion and its forces are only those within the cell. They relax too little within the cell for the phonons' energy to be told from noise, but by a classical estimate the band is 0.19 eV wide at half its height at 300 K. As it came, that energy is 41 meV, for a Huang–Rhys factor of 3.2, which is only for information. The two states' parabolas cross 2.2 eV up, which is the classical barrier to capture without light. Any error in HSE06's gap passes into these energies. This isn't the light of a transition within Ta's own d or f shells, which wasn't calculated. With so little relaxation the barrier can't be told from noise either. In our tests of an earlier version of this method in GaN, emission peaks were 0.15 to 0.9 eV too low, or 4 to 26% of its gap.", "Where Ta has a partly filled d or f shell, its levels are less sure, since r²SCAN misplaces such a shell.", "With the Fermi level at the valence-band top, the formation energy is 11.10 eV at a charge of −3 and 14.23 eV at −4. By these runs those charges are never stable, and in a larger cell the defect may not keep them.", "At a charge of −2, where it isn't stable, the last carriers may be the band's own, which only so small a cell holds near the defect.", "The chemical potentials rest on energies at 0 K in r²SCAN, by our DFT code, of the elements, the host and any competing phases, each relaxed within its symmetry and searched for lower magnetic states in small cells. Those phases were picked from lists of known and predicted crystals by earlier calculations and learned potentials' estimates, so one may have been missed. Unmeasured cells that seem to be only the host with a little of the guest weren't counted.", "The formation energy depends only on the difference between the two chemical potentials, and other pairs may give the same."], "on HSE06": ["Our DFT code then relaxed the perfect cell and seven of the defect's structures in HSE06, on the same lattice. The perfect cell's atoms hardly moved. The valence-band top and the gap of 2.27 eV are HSE06's by our DFT code for the crystal's own cell, whose atoms were relaxed likewise, but on a k-mesh and with its symmetry kept. That hardly changed the gap.", "At each structure's end our DFT code searched for a lower electronic state, with the net spin free. The atoms were held in that search, so it can miss a state that is lower only once they have moved. For the states that count it found none more than 0.03 eV lower.", "With r²SCAN, VASP also relaxed the states that are stable or nearly so in a larger supercell, of 96 atoms whose images lie 13.9 Å apart, and corrected them likewise. That changed their energies by +0.02 eV at +2, +0.04 eV at +1, +0.12 eV at 0 and +0.23 eV at −1. HSE06 wasn't run in that cell, and its energies at those charges are given the same changes. Any other charge takes the change of the nearest one that was repeated.", "As the Fermi level rises through the gap, the defect's charge goes from +2 to +1, then 0, then −1. (+2/+1) lies 0.43 eV above the valence-band top and 1.84 eV below the conduction-band bottom. (+1/0) lies 1.17 eV above the valence-band top and 1.09 eV below the conduction-band bottom. (0/−1) lies 2.27 eV above the valence-band top and 0.00 eV below the conduction-band bottom.", "Counting from the valence-band top, the study from r²SCAN's energies, in the same gap, has (+2/+1) at 0.54 eV; (+1/0) at 1.20 eV.", "At a charge of +2, it has 4 P at 2.39 Å, where In had 4 P at 2.54 Å. At a charge of +1, with one unpaired electron and 74% of the atoms' spin on one Ta, it has 4 P at 2.43 Å, where In had 4 P at 2.54 Å. At a charge of 0, with two unpaired electrons and 67% of the atoms' spin on one Ta, it has 4 P at 2.45 Å, where In had 4 P at 2.54 Å. At a charge of −1, with three unpaired electrons and 55% of the atoms' spin on one Ta, it has 4 P at 2.46 Å, where In had 4 P at 2.54 Å.", "The defect's own relaxation in HSE06 gained 0.01 eV at +2, 0.01 eV at +1, 0.01 eV at 0, 0.01 eV at −1, 0.02 eV at −2, 0.01 eV at −3 and 0.02 eV at −4.", "At a charge of 0 the defect can capture a hole from the valence-band top, which frees 1.17 eV. The atoms then move, by 1.2 amu^½ Å in mass-weighted distance, and give 0.14 eV to phonons, so the emission peaks at 1.03 eV. Of that relaxation, 0.06 eV is the correction for the cell's size, mostly for the ions' polarisation beyond it. The motion and its forces are only those within the cell. By the forces that set off that motion, the phonons' mean energy is 37 meV, and so the Huang–Rhys factor is 3.8. That makes the band 0.17 eV wide at half its height in the cold, and 0.22 eV at 300 K. The two states' parabolas cross 1.9 eV up, which is the classical barrier to capture without light. Any error in HSE06's gap passes into these energies. Stiff modes rule the phonons' mean energy, so the Huang–Rhys factor is a lower bound. This isn't the light of a transition within Ta's own d or f shells, which wasn't calculated. This hybrid's light, as it's calculated here, wasn't checked against measurement.", "Where Ta has a partly filled d or f shell, its levels are less sure, since its starting structures and spins come from semilocal functionals, and a hybrid too can misplace such a shell.", "The level (0/−1) lies so near the conduction-band bottom that the charge −1 may not be stable."], "on DD-RSH-CAM": ["Our DFT code then relaxed the perfect cell and seven of the defect's structures in DD-RSH-CAM, on the same lattice. The perfect cell's atoms moved by up to 0.01 Å, which gained 0.00 eV, and the defect's structures were given the same moves beforehand. The valence-band top and the gap of 2.38 eV are DD-RSH-CAM's by our DFT code for the crystal's own cell, whose atoms were relaxed likewise, but on a k-mesh and with its symmetry kept. That hardly changed the gap. DD-RSH-CAM's share of exact exchange falls from 100% at short range to 12% at long range, which is the inverse of the crystal's electronic permittivity, and is half way between at 0.4 Å.", "At each structure's end our DFT code searched for a lower electronic state, with the net spin free. The atoms were held in that search, so it can miss a state that is lower only once they have moved. For the states that count it found none more than 0.03 eV lower.", "With r²SCAN, VASP also relaxed the states that are stable or nearly so in a larger supercell, of 96 atoms whose images lie 13.9 Å apart, and corrected them likewise. That changed their energies by +0.02 eV at +2, +0.04 eV at +1, +0.12 eV at 0 and +0.23 eV at −1. DD-RSH-CAM wasn't run in that cell, and its energies at those charges are given the same changes. Any other charge takes the change of the nearest one that was repeated.", "As the Fermi level rises through the gap, the defect's charge goes from +2 to +1, then 0, then −1. (+2/+1) lies 0.48 eV above the valence-band top and 1.90 eV below the conduction-band bottom. (+1/0) lies 1.21 eV above the valence-band top and 1.16 eV below the conduction-band bottom. (0/−1) lies 2.32 eV above the valence-band top and 0.06 eV below the conduction-band bottom.", "Counting from the valence-band top, the study from r²SCAN's energies, in HSE06's gap of 2.3 eV, has (+2/+1) at 0.54 eV; (+1/0) at 1.20 eV. That puts (+2/+1) 1.72 eV and (+1/0) 1.07 eV below HSE06's conduction-band bottom.", "At a charge of +2, it has 4 P at 2.41 Å, where In had 4 P at 2.54 Å. At a charge of +1, with one unpaired electron and 75% of the atoms' spin on one Ta, it has 4 P at 2.43 Å, where In had 4 P at 2.54 Å. At a charge of 0, with two unpaired electrons and 68% of the atoms' spin on one Ta, it has 4 P at 2.45 Å, where In had 4 P at 2.54 Å. At a charge of −1, with three unpaired electrons and 55% of the atoms' spin on one Ta, it has 4 P at 2.46 Å, where In had 4 P at 2.54 Å.", "The defect's own relaxation in DD-RSH-CAM gained 0.02 eV at +2, 0.01 eV at +1, 0.01 eV at 0, 0.01 eV at −1, 0.02 eV at −2, 0.01 eV at −3 and 0.03 eV at −4.", "At a charge of 0 the defect can capture a hole from the valence-band top, which frees 1.21 eV. The atoms then move, by 1.2 amu^½ Å in mass-weighted distance, and give 0.15 eV to phonons, so the emission peaks at 1.07 eV. Of that relaxation, 0.06 eV is the correction for the cell's size, mostly for the ions' polarisation beyond it. The motion and its forces are only those within the cell. By the forces that set off that motion, the phonons' mean energy is 37 meV, and so the Huang–Rhys factor is 3.9. That makes the band 0.17 eV wide at half its height in the cold, and 0.22 eV at 300 K. The two states' parabolas cross 2.0 eV up, which is the classical barrier to capture without light. Any error in DD-RSH-CAM's gap passes into these energies. Stiff modes rule the phonons' mean energy, so the Huang–Rhys factor is a lower bound. This isn't the light of a transition within Ta's own d or f shells, which wasn't calculated. This hybrid's light, as it's calculated here, wasn't checked against measurement.", "Where Ta has a partly filled d or f shell, its levels are less sure, since its starting structures and spins come from semilocal functionals, and a hybrid too can misplace such a shell.", "The level (0/−1) lies so near the conduction-band bottom that the charge −1 may not be stable."]}, "run_times": ["HSE06 single point, with a search for lower states, in our DFT code, 2 runs (48 atoms): 66 to 172 s each on 8 vCPUs (AMD EPYC).", "HSE06 relaxation, with a search for lower states, in our DFT code, 8 runs (48 atoms): 31 to 508 s each on 8 vCPUs (AMD EPYC, Intel Xeon).", "HSE06 band edges of the host in our DFT code (4 atoms): 3 s on 16 vCPUs (AMD EPYC).", "HSE06 relaxation of the host's own cell in our DFT code (4 atoms): 10 s on 8 vCPUs (Intel Xeon).", "HSE06 band edges of the host in our DFT code (4 atoms): 5 s on 8 vCPUs (AMD EPYC).", "DD-RSH-CAM single point, with a search for lower states, in our DFT code, 2 runs (48 atoms): 85 to 289 s each on 8 vCPUs (AMD EPYC, Intel Xeon).", "DD-RSH-CAM relaxation, with a search for lower states, in our DFT code, 8 runs (48 atoms): 56 to 900 s each on 8 vCPUs (AMD EPYC, Intel Xeon).", "DD-RSH-CAM band edges of the host in our DFT code (4 atoms): 5 s on 16 vCPUs (AMD EPYC).", "DD-RSH-CAM relaxation of the host's own cell in our DFT code (4 atoms): 28 s on 8 vCPUs (Intel Xeon).", "DD-RSH-CAM band edges of the host in our DFT code (4 atoms): 12 s on 8 vCPUs (Intel Xeon).", "HSE06 single point of a reference in our DFT code, 2 runs (1 atoms): 13 to 15 s each on 8 vCPUs (AMD EPYC).", "r²SCAN single point, with a search for lower states, in our DFT code, 4 runs (48 atoms): 24 to 115 s each on 8 vCPUs (AMD EPYC, Intel Xeon).", "r²SCAN single point of a reference in our DFT code, 2 runs (1 atoms): 4 to 5 s each on 8 vCPUs (AMD EPYC, Intel Xeon).", "G₀W₀ of the host in our DFT code (4 atoms): 7 s on 16 vCPUs (AMD EPYC).", "G₀W₀ of a doped supercell in our DFT code (48 atoms): 32 s on 16 vCPUs (AMD EPYC)."]}